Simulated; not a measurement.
{"formula": "MgNi2Sb", "space_group": "Fm-3m", "property": "surface energy and work function", "of": {"face": "(1 1 0)", "termination": "MgNi2Sb, with MgNi2Sb at 2.16 Å beneath it as cut"}, "method": {"name": "r²SCAN on a slab", "program": "dft", "known_error": "In our r²SCAN tests, work functions were 0.2 eV too low on average and up to 0.7 (37 faces of 16 crystals), and five elements' mean surface energies within 21% of measurement; compounds' are untested."}, "notes": ["The slab has no spin, so any moment that Ni would take up at the face is left out.", "The surface stress is rough: in our test on one face of a metal, it went from 0.8 to 1.9 N/m with the mesh and the thickness.", "The cut breaks 15.1 Mg–Ni (2.65 Å), 15.1 Mg–Sb (3.06 Å) and 15.1 Ni–Sb (2.65 Å) bonds per nm², besides 15.1 Ni–Ni (3.06 Å) contacts, for the two new faces together.", "The slab is bare and stoichiometric. A learned potential (PET-OMat) chose its cut and starting positions, from which r²SCAN relaxed it. A reconstruction may have been missed, and no other thickness was tried.", "The values leave out spin–orbit coupling."], "caution": "The crystal's structure or ground state is in some doubt; see the notes after the results.", "structure": {"cell": {"a": 6.111}, "sites": [["Mg", "4a", 0, 0, 0], ["Ni", "8c", 0.25, 0.25, 0.25], ["Sb", "4b", 0.5, 0.5, 0.5]], "relaxed_in": "r²SCAN", "starting_structure": "a measured one from the Crystallography Open Database", "slab": {"atoms": 28, "thickness_A": 15.1, "surface_cell": {"a": 4.32, "b": 6.11, "gamma": 90.0}}}, "values": {"surface_energy_J_per_m2": 0.85, "work_function_eV": 4.11, "tensile_surface_stress_averaged_over_directions_N_per_m": 2.6, "outer_atoms_move_out_from_slab_middle_A": {"Mg": 0.21, "Ni": -0.22, "Sb": 0.14}}, "ground_state": {"method": "r²SCAN", "program": "dft", "energy_above_hull_meV_per_atom": 127, "magnetic_order": "none"}, "notes_on_the_results": {"notes": ["The remaining notes are on the crystal's structure and ground state.", "Learned potentials relaxed some other structures of this formula and put them higher, and DFT didn't calculate them, so one may still be lower."]}, "run_times": {"this_property": ["The learned potential PET-OMat, first guess at the structure, which DFT may not use (4 atoms): 10 s on 4 vCPUs (AMD EPYC).", "The learned potential PET-OMat, screening and relaxations of candidate slabs, 3 runs (at most 112 atoms): from 26 s (1 face) to 3.1 min (8 faces) on 16 vCPUs, summing to 4.2 min.", "r²SCAN relaxation in a fixed cell (28 atoms, 54 k-points, cell with vacuum, 5 steps): 39 s on 16 vCPUs (AMD EPYC).", "r²SCAN single point, 2 runs: 96 s (4 atoms, 3,510 k-points) and 3.8 min (28 atoms, 117 k-points, cell with vacuum) on 4 vCPUs (Intel Xeon).", "r²SCAN relaxation in a fixed cell, 4 runs (cell with vacuum): from 15 s (16 atoms, 81 k-points, 5 steps) to 1.9 min (32 atoms, 45 k-points, 18 steps) on 16 vCPUs (AMD EPYC), summing to 3.7 min.", "r²SCAN single point, 3 runs: from 26 s (4 atoms, 3,211 k-points) to 41 s (8 atoms, 1,782 k-points) on 4 vCPUs (AMD EPYC), summing to 97 s.", "r²SCAN single point, 4 runs: from 37 s (8 atoms, 1,976 k-points) to 51 s (32 atoms, 104 k-points, cell with vacuum) on 16 vCPUs (AMD EPYC), summing to 2.9 min.", "Together these used 3.5 vCPU-hours.", "These runs were for 5 cuts of its faces together."]}}